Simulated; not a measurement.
{"material": "amorphous Hf₇₅Sr₂₅ oxynitride with 18% N", "family": "amorphous high-κ oxides", "design": {"base": "Hf", "second": "Sr", "second_percent": 25, "third": null, "third_percent": 0, "fourth": null, "fourth_percent": 0, "nitrogen": 18}, "nominal_atomic_percent": {"Hf": 28.79, "N": 11.09, "O": 50.53, "Sr": 9.6}, "method": "One cell of this glass, which learned potentials quenched from the melt and DFT then relaxed. One cell's values scatter about the glass's. Springs kept the hot anions from pairing. So fast a quench leaves more disorder than a real glass has, and the composition may really crystallise or unmix. VASP then calculated the cells in r²SCAN+rVV10 at one k-point, without spin. A cell counts as relaxed if no force is over 0.15 eV/Å. A learned potential proposes how the ions follow a strain or a field, and directions in which it slides are pinned. That can leave one cell's modulus a fifth too high. The moduli are Voigt's averages, an upper bound. Neighbours are counted within 1.32 times the cation's usual distance to its three nearest anions, and their means are over the cations. The mean bond length averages each kind of bond's median. The formation energy is from the elements' crystals and molecules, whose runs had their own cutoff and k-meshes, with no correction. The electrons' responses are plain r²SCAN's. The spectrum is of independent electrons on a finer mesh, with the empty bands raised by HSE06's shift. Tauc's line is fitted where α is 30,000 to 200,000 per cm, and no gap is given where it ends well below the cells' lowest transitions. The index is at 633 nm, from ε∞ in a finite field, with that spectrum's dispersion.", "check_against_measurements": {"summary": "Against measurements on dense films and bulk glasses of oxides and oxynitrides, this method's mean error, and its root-mean-square error in a change, were: density 1% low and 5% (45 cases); Young's modulus 18% low and 21% (29 cases); index 1% high and 3% (34 cases); dielectric constant κ 3% low and 37% (76 cases); Tauc gap 13% low and 23% (31 cases, and 1 with no value). Over amorphous materials of all sorts, they were 1% high and 2% for 50 bond lengths, and 1% high and 13% for 53 coordination numbers. No formation energy or thermal conductivity was compared.", "properties": {"density": {"bar": "met", "least_change_taken_as_resolved": "12%"}, "Young's modulus": {"bar": "missed, with an error in a change of 21% (23% among films), against a bar of 11% and 64% for predicting no change", "least_change_taken_as_resolved": "26%"}, "refractive index": {"bar": "missed, with an error in a change of 4.1% among films, against a bar of 3.5% and 19% for predicting no change", "least_change_taken_as_resolved": "7%"}, "dielectric constant κ": {"bar": "missed, with an error in a change of 37% (45% among films), against a bar of 15% and 90% for predicting no change", "least_change_taken_as_resolved": "57%"}, "Tauc gap": {"bar": "missed, with an error in a change of 23%, against a bar of 9% and 39% for predicting no change", "least_change_taken_as_resolved": "26%"}, "mean bond length": {"bar": "missed, with an error in a change of 2.7% among films, against a bar of 2% and 22% for predicting no change", "least_change_taken_as_resolved": "4%"}, "mean coordination number": {"bar": "missed, with an error in a change of 13% (15% among films), against a bar of 10% and 69% for predicting no change", "least_change_taken_as_resolved": "17%"}}}, "atoms_in_the_cell": {"Hf": 30, "N": 12, "O": 52, "Sr": 10}, "density_g_per_cm3": 8.108, "youngs_modulus_gpa": 119.669, "mean_coordination": 6.025, "mean_bond_length_angstrom": 2.231, "formation_energy_ev_per_atom": -3.234, "static_dielectric_constant": 18.906, "refractive_index": 2.109, "tauc_gap_ev": 3.712, "bulk_modulus_gpa": 94.797, "shear_modulus_gpa": 46.397, "electronic_dielectric_constant": 4.256, "hse06_gap_between_levels_at_gamma_ev": 3.668, "failures": [], "structure_from_the_learned_potential": {"cubic_cell_side_angstrom": 11.445, "positions_angstrom": {"Hf": [[11.394, 2.84, 9.371], [5.577, 0.899, 10.017], [5.375, 2.05, 4.271], [8.22, 10.673, 5.492], [8.23, 0.935, 8.127], [10.808, 10.951, 7.245], [5.369, 9.75, 0.438], [7.496, 3.461, 10.143], [1.603, 6.169, 10.049], [6.77, 7.542, 2.053], [6.814, 5.164, 4.242], [9.429, 9.435, 1.618], [2.945, 10.661, 10.257], [8.345, 2.63, 5.405], [5.559, 2.717, 7.372], [8.789, 4.796, 7.701], [1.478, 10.802, 1.753], [1.17, 2.956, 1.069], [3.88, 1.258, 1.52], [8.816, 3.16, 2.293], [2.574, 8.447, 7.767], [0.251, 9.082, 10.065], [11.08, 6.868, 7.033], [1.265, 5.795, 3.587], [9.649, 6.619, 3.504], [0.48, 8.715, 4.488], [5.846, 10.068, 7.72], [3.972, 5.302, 6.191], [6.966, 11.333, 2.493], [3.4, 3.232, 9.632]], "N": [[6.052, 0.714, 8.032], [7.667, 2.909, 7.492], [11.131, 6.627, 4.994], [8.247, 4.865, 5.711], [1.817, 1.285, 2.118], [5.49, 3.016, 9.858], [4.091, 4.079, 7.822], [3.469, 1.08, 9.746], [5.011, 10.206, 9.926], [3.435, 10.525, 0.929], [9.273, 0.909, 6.203], [8.195, 10.367, 7.615]], "O": [[0.68, 4.429, 10.589], [10.598, 3.074, 1.401], [7.933, 3.841, 0.547], [6.357, 9.774, 5.712], [0.504, 1.832, 10.899], [5.78, 9.249, 2.555], [4.972, 0.331, 3.198], [2.279, 4.878, 5.153], [5.797, 7.766, 0.238], [1.606, 2.845, 8.296], [8.717, 7.481, 1.412], [5.877, 5.876, 2.49], [1.147, 8.48, 6.388], [7.776, 1.369, 10.127], [0.058, 7.212, 10.798], [7.461, 5.314, 9.235], [10.312, 9.907, 5.483], [11.092, 5.83, 2.375], [7.549, 10.063, 0.903], [5.401, 6.34, 5.218], [6.338, 8.266, 8.342], [10.753, 8.995, 8.295], [2.397, 8.221, 9.861], [0.612, 0.66, 6.246], [7.135, 0.868, 4.62], [3.342, 5.268, 10.455], [9.976, 9.554, 11.059], [8.533, 5.079, 2.85], [9.185, 6.86, 7.652], [10.849, 10.887, 1.846], [10.343, 0.922, 8.765], [4.456, 1.59, 5.954], [1.54, 10.228, 3.706], [1.572, 10.287, 8.616], [3.803, 6.943, 7.37], [5.518, 3.831, 5.481], [3.148, 2.83, 0.304], [1.067, 10.488, 11.206], [2.016, 7.576, 3.619], [9.904, 2.815, 4.161], [10.53, 8.459, 3.038], [5.736, 0.509, 0.698], [1.942, 4.544, 2.148], [3.882, 9.81, 7.017], [8.455, 10.273, 3.393], [9.521, 3.665, 9.518], [4.46, 2.818, 2.693], [1.269, 6.56, 8.171], [7.715, 7.272, 3.944], [7.125, 3.141, 3.689], [8.298, 1.238, 1.941], [10.822, 4.782, 7.399]], "Sr": [[8.469, 8.529, 9.372], [5.266, 6.431, 9.432], [10.908, 0.594, 3.999], [2.732, 0.644, 7.293], [9.975, 5.468, 0.263], [7.23, 7.494, 6.277], [4.203, 9.53, 4.35], [4.188, 4.784, 1.31], [9.834, 0.714, 11.388], [0.599, 3.281, 6.01]]}}, "structure_relaxed_by_dft": {"cubic_cell_side_angstrom": 11.398, "positions_angstrom": {"Hf": [[11.342, 2.907, 9.282], [5.58, 0.896, 9.97], [5.355, 2.034, 4.255], [8.222, 10.628, 5.472], [8.254, 0.947, 8.084], [10.83, 10.855, 7.248], [5.33, 9.679, 0.424], [7.468, 3.466, 10.092], [1.62, 6.203, 10.127], [6.751, 7.476, 2.004], [6.751, 5.144, 4.194], [9.357, 9.294, 1.672], [2.908, 10.636, 10.196], [8.338, 2.587, 5.339], [5.569, 2.728, 7.347], [8.777, 4.813, 7.647], [1.486, 10.725, 1.772], [1.163, 2.962, 1.015], [3.859, 1.254, 1.525], [8.759, 3.121, 2.252], [2.536, 8.448, 7.744], [0.209, 9.071, 10.09], [11.064, 6.918, 7.113], [1.327, 5.764, 3.543], [9.58, 6.296, 3.855], [0.405, 8.639, 4.452], [5.831, 10.059, 7.668], [3.971, 5.291, 6.143], [6.914, 11.252, 2.486], [3.373, 3.219, 9.566]], "N": [[6.078, 0.733, 7.982], [7.675, 2.94, 7.376], [11.256, 6.545, 5.114], [8.397, 4.968, 5.538], [1.787, 1.279, 2.098], [5.47, 3.011, 9.763], [4.104, 4.115, 7.779], [3.462, 1.091, 9.663], [4.991, 10.188, 9.869], [3.411, 10.479, 0.917], [9.277, 0.915, 6.141], [8.206, 10.319, 7.6]], "O": [[0.645, 4.464, 10.527], [10.544, 3.022, 1.353], [7.851, 3.829, 0.546], [6.324, 9.762, 5.668], [0.535, 1.874, 10.794], [5.737, 9.184, 2.524], [4.93, 0.321, 3.196], [2.342, 4.796, 5.046], [5.693, 7.687, 0.218], [1.623, 2.859, 8.224], [8.565, 7.47, 1.093], [5.803, 5.85, 2.51], [1.104, 8.53, 6.376], [7.756, 1.379, 10.084], [0.141, 7.258, 10.983], [7.416, 5.31, 9.147], [10.253, 9.832, 5.47], [10.971, 5.593, 2.606], [7.496, 10.003, 0.897], [5.418, 6.353, 5.222], [6.295, 8.238, 8.283], [10.706, 8.847, 8.305], [2.406, 8.278, 9.842], [0.611, 0.638, 6.2], [7.118, 0.868, 4.597], [3.334, 5.254, 10.406], [9.908, 9.552, 11.03], [8.423, 5.064, 2.74], [9.126, 6.848, 7.624], [10.808, 10.703, 1.905], [10.339, 0.917, 8.711], [4.434, 1.627, 5.942], [1.516, 10.175, 3.738], [1.452, 10.302, 8.568], [3.722, 6.943, 7.274], [5.541, 3.842, 5.453], [3.151, 2.801, 0.289], [1.04, 10.514, 11.171], [1.987, 7.586, 3.515], [9.89, 2.831, 4.095], [10.321, 8.189, 3.13], [5.696, 0.497, 0.702], [1.94, 4.639, 1.972], [3.844, 9.807, 7.013], [8.396, 10.177, 3.38], [9.441, 3.624, 9.443], [4.427, 2.817, 2.691], [1.275, 6.57, 8.246], [7.709, 7.231, 3.871], [7.101, 3.12, 3.662], [8.269, 1.194, 1.93], [10.809, 4.756, 7.495]], "Sr": [[8.359, 8.419, 9.463], [5.22, 6.418, 9.349], [10.927, 0.613, 3.982], [2.707, 0.665, 7.226], [9.929, 5.506, 0.42], [7.226, 7.522, 6.228], [4.138, 9.439, 4.322], [4.236, 4.747, 1.235], [9.852, 0.682, 11.354], [0.61, 3.351, 5.98]]}}, "run_times": ["melt and quench on the learned potential PET-MAD-S 1.6 (with VASP's single points, to correct its pressure), 6 runs (97 to 104 atoms): 8,980 to 10,650 s each on 4 vCPUs (AMD EPYC).", "r²SCAN+rVV10 relaxation in VASP, 6 runs (97 to 104 atoms): 479 to 1,844 s each on 16 vCPUs (AMD EPYC, Intel Xeon).", "r²SCAN response to a field in VASP, 4 runs (97 to 104 atoms): 1,674 to 2,754 s each on 16 vCPUs (AMD EPYC).", "r²SCAN+rVV10 force constants in VASP, 4 runs (97 to 104 atoms): 634 to 1,679 s each on 16 vCPUs (AMD EPYC, Intel Xeon).", "r²SCAN+rVV10 elastic constants in VASP, 6 runs (97 to 104 atoms): 720 to 1,895 s each on 16 vCPUs (AMD EPYC, Intel Xeon).", "HSE06 levels in VASP, 4 runs (97 to 104 atoms): 220 to 410 s each on 16 vCPUs (AMD EPYC, Intel Xeon).", "r²SCAN optical spectrum in VASP, 4 runs (97 to 104 atoms): 808 to 1,064 s each on 16 vCPUs (AMD EPYC, Intel Xeon)."]}